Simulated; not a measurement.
{"formula": "K2U2MoO10", "space_group": "P2_1/c", "property": "refractive index and optical absorption", "method": {"name": "r²SCAN with spin–orbit coupling, by independent particles, with the shift that would give HSE06's gap without the coupling, and without excitons, local fields or phonons", "program": "dft", "known_error": "In our tests it missed 15 measured gaps of compounds of Tl, Pb or Bi by 0.4 eV on average, mostly too low, and eight refractive indices were 4% too high."}, "notes": ["Each transition is smeared by 0.1 eV, which limits how well an onset is placed.", "The onsets share the error of HSE06's gap.", "The remaining notes are on the crystal's structure and ground state.", "Where empty 5f levels set the gap, that in r²SCAN can be far narrower than a hybrid functional's, and we haven't tested it against measurement.", "With spin–orbit coupling a gap in r²SCAN is usually too narrow, so it needn't be nearer the real one than the gap without."], "caution": "Some of these results are doubtful; see the notes after them.", "values": {"refractive_index_at_long_wavelengths": 1.87, "electronic_permittivity": 3.5, "refractive_index_at_589_nm": 1.92, "refractive_index_at_589_nm_by_polarisation": {"at 7° from a": 1.91, "along b": 1.92, "nearly perpendicular to the ab plane": 1.94}, "birefringence_at_long_wavelengths": 0.009, "birefringence_at_589_nm": 0.031, "abbe_number": 22, "onset_of_direct_absorption_at_1_per_μm_eV": 3.27, "onset_above_band_gap_eV": 0.05, "onset_of_direct_absorption_at_10_per_μm_eV": 3.92, "direct_absorption_at_589_nm_per_μm": 0, "efficiency_of_an_ideal_solar_cell_0.5_μm_thick_by_direct_absorption_percent": 2.0}, "structure": {"cell": {"a": 8.111, "b": 16.088, "c": 8.324, "beta": 104.9}, "sites": [["K", "4e", 0.0685, 0.0496, 0.2745], ["K", "4e", 0.3173, 0.2389, 0.0735], ["U", "4e", 0.374, 0.5774, 0.5842], ["U", "4e", 0.3917, 0.5741, 0.1069], ["Mo", "4e", 0.139, 0.7393, 0.7906], ["O", "4e", 0.0706, 0.225, 0.2563], ["O", "4e", 0.1675, 0.6773, 0.6238], ["O", "4e", 0.1803, 0.6712, 0.9636], ["O", "4e", 0.186, 0.5131, 0.5077], ["O", "4e", 0.21, -0.005, 0.5906], ["O", "4e", 0.2809, 0.6731, 0.3231], ["O", "4e", 0.4051, 0.5354, 0.8541], ["O", "4e", 0.4346, 0.1488, 0.377], ["O", "4e", 0.4508, 0.1501, 0.8416], ["O", "4e", 0.4788, 0.5428, 0.3696]], "relaxed_in": "r²SCAN", "starting_structure": "a measured one from the Crystallography Open Database"}, "ground_state": {"method": "r²SCAN", "program": "dft", "energy_above_hull_meV_per_atom": 0, "magnetic_order": "none"}, "notes_on_the_results": {"notes": ["Every transition is moved up by 1.60 eV, which without the coupling would make the least direct gap 3.73 eV, as in HSE06. The coupling narrows r²SCAN's least direct gap by 0.51 eV, to 1.62 eV, which the shift makes 3.22 eV. It narrows r²SCAN's band gap by 0.51 eV, and the same change turns the 3.73 eV in HSE06 into 3.22 eV.", "Some polarisation reaches 1 per μm at 3.22 eV, and at 3.80 eV all of them do, a spread of 0.59 eV. The first polarisation lies along b and the last perpendicular to the bc plane, 90° apart. In between, the strongest absorption falls back to 1.2 per μm, at 3.40 eV.", "Up to 10 eV, the mean ε₂, smoothed by 0.1 eV, has peaks of 1.2 at 4.1 eV, 2.8 at 7.1 eV and 3.5 at 8.9 eV.", "Without the coupling, by the same functional and shift, absorption would reach 1 per μm at 3.80 eV, which is 0.07 eV above its band gap of 3.73 eV; the spread between polarisations would be 0.26 eV; the index at 589 nm would be 1.92; the Abbe number would be 23.6; a film's efficiency would be 0.3%.", "With an empty 5f shell, the real absorption can begin far under HSE06's gap. UO₃'s begins about 1 eV under it (Wei et al., Chem. Sci. 16, 6744, 2025), and uranyl salts absorb from 2.5 eV (Skrodzki et al., Sci. Rep. 8, 11629, 2018), though our HSE06 gives UO₂F₂ a gap of 5.0 eV. r²SCAN misplaces the f levels of uranium, so the transitions from or to them are unreliable.", "A uranyl group also absorbs light from about 2.5 eV (Skrodzki et al., 2018, Sci. Rep. 8, 11629), by an excitation within the group, which a band gap leaves out.", "The remaining notes are on the crystal's structure and ground state.", "The ground state's band edges weren't searched for again with spin–orbit coupling, so its gap with that may be too wide."]}, "run_times": {"this_property": ["r²SCAN single point (60 atoms, 12 k-points): 20 s on 16 vCPUs (AMD EPYC).", "HSE06 single point with band energies (60 atoms, 6 k-points, bands at 6 k-points): 12 min on 32 vCPUs (Intel Xeon).", "r²SCAN+SOC single point with band energies (60 atoms, 12 k-points, with a search for the band edges over many further k-points): 90 s on 16 vCPUs (AMD EPYC).", "r²SCAN+SOC single point with independent-particle optics (60 atoms, 12 k-points, 96-point k-mesh for the optics, 648 empty bands): 2.2 h on 32 vCPUs (AMD EPYC).", "r²SCAN single point with independent-particle optics, 2 runs (60 atoms, 564 bands): 2.6 min (18 k-points, k·p interpolation between the k-points) and 2.7 min (12 k-points, 96-point k-mesh for the optics) on 16 vCPUs.", "Together these used 80 vCPU-hours."]}}